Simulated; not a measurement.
{"formula": "KNi2(SeO4)2(OH)·H2O", "space_group": "Cm", "property": "band gap", "method": {"name": "HSE06, without phonons or spin–orbit coupling", "program": "dft", "known_error": "In our tests on 44 magnetic insulators of 3d metals, HSE06 missed the measured gap, mostly an edge of absorption, by 0.7 eV on average, and was usually too wide."}, "notes": ["Whether the gap is direct is judged in the zone of the magnetic cell, which is twice as large as the crystal's primitive cell and folds its bands.", "Excitations within a partly filled d shell can absorb light far below this gap.", "The remaining notes are on the crystal's structure and ground state.", "r²SCAN+U can choose the wrong magnetic order, or give one to a crystal that really has none."], "values": {"band_gap_eV": 4.69, "gap_type": "direct", "least_direct_gap_eV": 4.69, "sizes_of_the_largest_moments_within_atomic_spheres_μB": {"Ni": 1.72}}, "structure": {"cell": {"a": 9.002, "b": 6.368, "c": 7.7, "beta": 113.54}, "sites": [["K", "2a", 0.0001, 0, 0.0002], ["Ni", "4b", 0.2477, 0.2463, 0.5032], ["H", "2a", 0.1809, 0, 0.7145], ["H", "2a", 0.8142, 0, 0.2813], ["H", "2a", 0.9764, 0, 0.4847], ["Se", "2a", 0.4202, 0, 0.2211], ["Se", "2a", 0.5787, 0, 0.7808], ["O", "2a", 0.1494, 0, 0.5787], ["O", "2a", 0.302, 0, 0.9985], ["O", "2a", 0.3063, 0, 0.3501], ["O", "2a", 0.6932, 0, 0.6522], ["O", "2a", 0.6975, 0, 0.0037], ["O", "2a", 0.847, 0, 0.418], ["O", "4b", 0.0329, 0.2862, 0.2755], ["O", "4b", 0.4666, 0.2141, 0.7262]], "relaxed_in": "r²SCAN+U (U = 2.4 eV on Ni)", "starting_structure": "a calculated one from the Materials Project"}, "ground_state": {"method": "r²SCAN+U", "program": "dft", "energy_above_hull_meV_per_atom": 0, "band_gap_eV": 3.51, "magnetic_order": "antiferromagnetic"}, "run_times": {"this_property": ["HSE06 single point with band energies (36 atoms, 15 k-points, bands at 7 k-points, spin-polarised): 1.9 min on 16 vCPUs (Intel Xeon)."]}}